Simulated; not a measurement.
{"formula": "ScMgPt6", "space_group": "P4/mmm", "property": "optical response and colour of a metal", "method": {"name": "r²SCAN", "program": "dft", "known_error": "In our tests on 21 metals, its reflectance near 633 nm missed the measured one by 4 percentage points in the median, but by 19 to 28 in copper, TiN and AuAl₂, and in an earlier test by 38 in VN."}, "notes": ["The spectrum is that of independent particles, without local fields or spin–orbit coupling. The free electrons' damping isn't calculated, but taken as 0.1 eV. The transitions between bands are smeared by 0.1 eV, and their lifetimes, which would smooth peaks and dips, are left out.", "A reflectance is a flat surface's at normal incidence, and the colour is that of its mirror reflection in daylight. They and ε are means over polarisations. The film is free-standing and has that mean ε, and the sunlight is AM1.5G. The sphere is far smaller than the wavelength, and a value for a range is a mean over photon energy. The dip is the lowest clear local minimum from 390 to 750 nm, and its place is only rough.", "The lowest plasmon is taken as the first energy at which ε₁ rises through zero with an ε₂ under 2, or under 5 if that zero is sharp. The strongest peak of energy loss can lie far higher. Over 8 eV ε₁ often grazes zero, so the plasmon can be many eV wide, and another zero could have counted. Its energy hasn't been tested against measurement."], "values": {"unscreened_plasma_energy_of_free_electrons_eV": 5.44, "least_unscreened_plasma_energy_over_polarisations_eV": 5.09, "polarisation_of_plasmon_and_onset": "none, as they are those of the mean ε", "lowest_plasmon_eV": 20.92, "interband_onset_eV": null, "reflectance_percent": {"450 nm": 71, "550 nm": 57, "633 nm": 52, "650 nm": 53}, "permittivity_at_633_nm": {"ε1": 5.1, "ε2": 21}, "dip_in_reflectance": {"wavelength_nm": 610, "reflectance_percent": 51}, "interband_ε2": {"0.5 eV": 40, "0.75 eV": 38, "1 eV": 32, "1.25 eV": 28, "1.5 eV": 26, "2 eV": 21, "3 eV": 15, "5 eV": 9.2}, "colour_CIELAB": {"L*": 80, "a*": -2, "b*": -12, "C*": 12}, "sunlight_absorbed_by_an_opaque_piece_percent": 37, "daylight_through_a_10_nm_film_percent": 14, "width_of_hyperbolic_range_eV": 0.0, "absorption_of_a_small_sphere_in_water_um2_per_um3": {"400 to 700 nm": 9.3, "700 to 1350 nm": 5.0}, "mean_interband_ε2_from_800_to_2500_nm": 32}, "structure": {"cell": {"a": 3.958, "c": 7.884}, "sites": [["Sc", "1a", 0, 0, 0], ["Mg", "1b", 0, 0, 0.5], ["Pt", "1c", 0.5, 0.5, 0], ["Pt", "1d", 0.5, 0.5, 0.5], ["Pt", "4i", 0, 0.5, 0.2526]], "relaxed_in": "r²SCAN", "starting_structure": "a calculated one from the Alexandria database"}, "ground_state": {"method": "r²SCAN", "program": "dft", "energy_above_hull_meV_per_atom": 0, "magnetic_order": "none"}, "notes_on_the_results": {"notes": ["The free electrons' plasma energy is 5.44 eV (5.6 across c and 5.1 along c). The mean ε₁ first rises through zero at 1.42 eV, but with an ε₂ of 26 that is too damped to count as a plasmon. The lowest zero that is sharp, or has little loss, is the plasmon at 20.92 eV.", "Up to 8 eV, the mean ε₂ of the transitions between bands has a local peak of 41 at 2.5 eV. It is already over 1 at 0.3 eV, the lowest energy that is looked at, so no onset is given. A clear window, in which it stays under 1 just above the plasmon, is looked for only where the plasmon lies under 5 eV.", "At 633 nm, depending on the polarisation, it reflects 51% across c and 53% along c, a contrast of 2 points.", "Between 0.5 and 5 eV, a small sphere of it in water absorbs with its most prominent peak at 1.96 eV, where its cross-section for each volume is 8.4 μm² per μm³ and ε is 3.4 + 22i for the polarisation that absorbs most. By 5 eV that cross-section has risen further, to 59. The sphere's plasmon needs ε₁ near −3.5 and a small ε₂."]}, "run_times": {"this_property": ["r²SCAN single point with independent-particle optics (8 atoms, 486 k-points, 139 bands, k·p interpolation between the k-points): 1.8 min on 4 vCPUs (AMD EPYC)."]}}